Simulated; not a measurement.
{"material": "amorphous Pr₂Zr₂O₇ on GaN", "family": "amorphous insulators on GaN and silicon carbide", "design": {"channel": "GaN", "host": "Zr", "guest": "Pr", "share": 0.5, "nitrogen": 0}, "what": "one periodic stack of amorphous Pr₂Zr₂O₇ and GaN(0001), with two interfaces", "formula": "Ga120Pr18Zr18H18N120O72", "method": "Quenched from the melt with the learned potential PET-MAD, and partly relaxed in r²SCAN (our DFT code) with the channel's inner planes held. The barriers use this stack's line-up, HSE06 edges for the channel, and dielectric-dependent PBE0 edges for the vibrating glass. The channel is two mirrored halves, whose backs are capped with hydrogen and face each other across a gap.", "check_against_measurements": {"summary": "Barriers for holes were compared with 18 photoemission values from three groups, mostly of simple oxides on GaN. A change of insulator within one group's values was 0.63 eV off, against 1.03 eV for predicting no change, but among the metal oxides alone it was hardly better than predicting no change. Barriers for electrons failed the same check (1.6 eV off, no better than no change), and oxynitrides, the interface's own dipole and the other properties are unchecked.", "properties": {"barrier for holes": {"bar": "missed, with an error in a change of 0.63 eV, where 0.5 was allowed and predicting no change gives 1.03", "least_change_taken_as_resolved": "0.65 eV"}}, "failed": {"barrier for electrons": "an error in a change of 1.63 eV, against a bar of 0.50 and 1.60 for predicting no change"}}, "known_limit": "Against 12 measured cases on GaN and SiC, ten of this method's conduction edges were within about 0.8 eV, as often high as low. MgO's was about 3 eV too low, and that of an oxide of Al and Ti 1.5 eV too high. So a change in the barrier for electrons between insulators was no better than predicting none. Where our DFT code holds a lanthanide's 4f shell in the core, it uses pslibrary's PAW files with an added f projector. That projector was set by agreement with VASP, so a repeat in VASP isn't wholly independent.", "caveats": ["The learned potential treated Pr as La. DFT has Pr with its 4f shell in the core, so the edges leave out any 4f levels.", "By our own rule, a cell is partly crystallised if its cations' strongest Bragg peak is over half a perfect crystal's. Glassy ones have 0.15 to 0.4 of it, and some lie between.", "The hybrid's gaps of these glasses can miss those of real films by about 2 eV either way. Silica's is 9.9 eV against a measured 8.9 (Afanas'ev and Stesmans, 2000), and MgO's barriers on GaN are 2.3 eV for holes and 0.1 for electrons, against a measured 1.2 and 2.8 (Supardan and colleagues, 2019)."], "against_photoemission": "This very pair wasn't compared. In the check's ZrO₂ on GaN, the insulator's conduction edge over the channel's valence edge is 0.32 eV below one group's measured value, and the barrier for holes is 0.75 eV above one group's measured value. This design may miss by another amount.", "quench_ps": 13.8, "partly_crystallised": false, "strongest_bragg_peak_of_the_cations": 0.398, "barriers_ev": {"electrons": 1.923, "holes": 0.476}, "r2scan_gap_at_one_k_point_ev": 2.023, "largest_force_left_ev_angstrom": 0.073, "structure_from_learned_potential": {"lattice_angstrom": [[9.567, 5.524, 0.0], [-9.567, 5.524, 0.0], [0.0, 0.0, 46.085]], "sites_fractional": [["Ga", 0.0054, 0.5003, 0.6104], ["Ga", 0.1626, 0.8346, 0.6086], ["Ga", 0.9987, 0.999, 0.6072], ["Ga", 0.1667, 0.333, 0.6054], ["Ga", 0.3344, 0.6717, 0.609], ["Ga", 0.3397, 0.1731, 0.6072], ["Ga", 0.5009, 0.501, 0.6009], ["Ga", 0.6685, 0.8387, 0.6105], ["Ga", 0.4991, 0.9994, 0.6097], ["Ga", 0.6756, 0.3343, 0.6101], ["Ga", 0.8333, 0.6661, 0.6092], ["Ga", 0.8381, 0.1677, 0.6079], ["N", 0.1667, 0.6688, 0.5953], ["N", 0.333, 0.0014, 0.5953], ["N", 0.1694, 0.1658, 0.5942], ["N", 0.3356, 0.5048, 0.5938], ["N", 0.5015, 0.8352, 0.5956], ["N", 0.5102, 0.3381, 0.594], ["N", 0.6674, 0.6707, 0.5956], ["N", 0.8331, 0.9998, 0.594], ["N", 0.6675, 0.165, 0.5955], ["N", 0.8379, 0.5011, 0.5961], ["N", 0.9968, 0.8318, 0.5939], ["N", 0.0011, 0.3352, 0.5936], ["Ga", 0.166, 0.6666, 0.5528], ["Ga", 0.3332, 0.9993, 0.5526], ["Ga", 0.1666, 0.1658, 0.5519], ["Ga", 0.3324, 0.5012, 0.5511], ["Ga", 0.5005, 0.8338, 0.5529], ["Ga", 0.5018, 0.3324, 0.5513], ["Ga", 0.6693, 0.6698, 0.552], ["Ga", 0.8332, 0.0, 0.5522], ["Ga", 0.6666, 0.1661, 0.5528], ["Ga", 0.8343, 0.4999, 0.5531], ["Ga", 0.9999, 0.8331, 0.5521], ["Ga", 0.9991, 0.3337, 0.5519], ["N", 0.0, 0.5, 0.5386], ["N", 0.1667, 0.8333, 0.5386], ["N", 0.0, 0.0, 0.5386], ["N", 0.1667, 0.3333, 0.5386], ["N", 0.3333, 0.6667, 0.5386], ["N", 0.3333, 0.1667, 0.5386], ["N", 0.5, 0.5, 0.5386], ["N", 0.6667, 0.8333, 0.5386], ["N", 0.5, 0.0, 0.5386], ["N", 0.6667, 0.3333, 0.5386], ["N", 0.8333, 0.6667, 0.5386], ["N", 0.8333, 0.1667, 0.5386], ["Ga", 0.0, 0.5, 0.4961], ["Ga", 0.1667, 0.8333, 0.4961], ["Ga", 0.0, 0.0, 0.4961], ["Ga", 0.1667, 0.3333, 0.4961], ["Ga", 0.3333, 0.6667, 0.4961], ["Ga", 0.3333, 0.1667, 0.4961], ["Ga", 0.5, 0.5, 0.4961], ["Ga", 0.6667, 0.8333, 0.4961], ["Ga", 0.5, 0.0, 0.4961], ["Ga", 0.6667, 0.3333, 0.4961], ["Ga", 0.8333, 0.6667, 0.4961], ["Ga", 0.8333, 0.1667, 0.4961], ["N", 0.1667, 0.6667, 0.4822], ["N", 0.3333, 1.0, 0.4822], ["N", 0.1667, 0.1667, 0.4822], ["N", 0.3333, 0.5, 0.4822], ["N", 0.5, 0.8333, 0.4822], ["N", 0.5, 0.3333, 0.4822], ["N", 0.6667, 0.6667, 0.4822], ["N", 0.8333, 1.0, 0.4822], ["N", 0.6667, 0.1667, 0.4822], ["N", 0.8333, 0.5, 0.4822], ["N", 0.0, 0.8333, 0.4822], ["N", 1.0, 0.3333, 0.4822], ["Ga", 0.1667, 0.6667, 0.4398], ["Ga", 0.3333, 1.0, 0.4398], ["Ga", 0.1667, 0.1667, 0.4398], ["Ga", 0.3333, 0.5, 0.4398], ["Ga", 0.5, 0.8333, 0.4398], ["Ga", 0.5, 0.3333, 0.4398], ["Ga", 0.6667, 0.6667, 0.4398], ["Ga", 0.8333, 1.0, 0.4398], ["Ga", 0.6667, 0.1667, 0.4398], ["Ga", 0.8333, 0.5, 0.4398], ["Ga", 0.0, 0.8333, 0.4398], ["Ga", 1.0, 0.3333, 0.4398], ["N", 0.0, 0.5, 0.4259], ["N", 0.1667, 0.8333, 0.4259], ["N", 0.0, 0.0, 0.4259], ["N", 0.1667, 0.3333, 0.4259], ["N", 0.3333, 0.6667, 0.4259], ["N", 0.3333, 0.1667, 0.4259], ["N", 0.5, 0.5, 0.4259], ["N", 0.6667, 0.8333, 0.4259], ["N", 0.5, 0.0, 0.4259], ["N", 0.6667, 0.3333, 0.4259], ["N", 0.8333, 0.6667, 0.4259], ["N", 0.8333, 0.1667, 0.4259], ["Ga", 0.0, 0.5, 0.3834], ["Ga", 0.1667, 0.8333, 0.3834], ["Ga", 0.0, 0.0, 0.3834], ["Ga", 0.1667, 0.3333, 0.3834], ["Ga", 0.3333, 0.6667, 0.3834], ["Ga", 0.3333, 0.1667, 0.3834], ["Ga", 0.5, 0.5, 0.3834], ["Ga", 0.6667, 0.8333, 0.3834], ["Ga", 0.5, 0.0, 0.3834], ["Ga", 0.6667, 0.3333, 0.3834], ["Ga", 0.8333, 0.6667, 0.3834], ["Ga", 0.8333, 0.1667, 0.3834], ["N", 0.1667, 0.6667, 0.3695], ["N", 0.3333, 1.0, 0.3695], ["N", 0.1667, 0.1667, 0.3695], ["N", 0.3333, 0.5, 0.3695], ["N", 0.5, 0.8333, 0.3695], ["N", 0.5, 0.3333, 0.3695], ["N", 0.6667, 0.6667, 0.3695], ["N", 0.8333, 1.0, 0.3695], ["N", 0.6667, 0.1667, 0.3695], ["N", 0.8333, 0.5, 0.3695], ["N", 0.0, 0.8333, 0.3695], ["N", 1.0, 0.3333, 0.3695], ["H", 0.3333, 1.0, 0.3474], ["H", 0.1667, 0.1667, 0.3474], ["H", 0.3333, 0.5, 0.3474], ["H", 0.5, 0.8333, 0.3474], ["H", 0.6667, 0.6667, 0.3474], ["H", 0.6667, 0.1667, 0.3474], ["H", 0.8333, 0.5, 0.3474], ["H", 0.0, 0.8333, 0.3474], ["H", 1.0, 0.3333, 0.3474], ["Ga", 0.0002, 0.5029, 0.009], ["Ga", 0.1662, 0.8348, 0.0005], ["Ga", 0.9959, 0.0053, 0.0017], ["Ga", 0.1651, 0.3312, 0.9994], ["Ga", 0.3346, 0.6635, 0.9982], ["Ga", 0.3333, 0.1631, 0.9992], ["Ga", 0.4909, 0.4891, 0.9984], ["Ga", 0.6653, 0.8402, 0.0008], ["Ga", 0.4956, 0.9956, 0.9986], ["Ga", 0.6684, 0.3369, 0.9995], ["Ga", 0.8287, 0.6694, 0.9985], ["Ga", 0.8312, 0.1717, 0.9996], ["N", 0.1696, 0.6682, 0.0139], ["N", 0.3322, 0.9986, 0.0142], ["N", 0.1677, 0.1668, 0.014], ["N", 0.33, 0.4971, 0.0136], ["N", 0.4954, 0.8313, 0.014], ["N", 0.5004, 0.3309, 0.0137], ["N", 0.6596, 0.665, 0.0119], ["N", 0.8303, 0.0055, 0.0151], ["N", 0.6628, 0.1671, 0.0129], ["N", 0.8329, 0.5048, 0.0141], ["N", 0.9961, 0.8345, 0.013], ["N", 0.9998, 0.3347, 0.0143], ["Ga", 0.1701, 0.6693, 0.0572], ["Ga", 0.3341, 0.0008, 0.0562], ["Ga", 0.1677, 0.1669, 0.0563], ["Ga", 0.3333, 0.5, 0.0559], ["Ga", 0.4994, 0.8334, 0.0562], ["Ga", 0.4997, 0.333, 0.0561], ["Ga", 0.6649, 0.6661, 0.0555], ["Ga", 0.8327, 0.0005, 0.0569], ["Ga", 0.6656, 0.1662, 0.0557], ["Ga", 0.8308, 0.5006, 0.0573], ["Ga", 0.9994, 0.8333, 0.056], ["Ga", 0.0003, 0.3311, 0.0573], ["N", 0.0, 0.5, 0.0702], ["N", 0.1667, 0.8333, 0.0702], ["N", 0.0, 0.0, 0.0702], ["N", 0.1667, 0.3333, 0.0702], ["N", 0.3333, 0.6667, 0.0702], ["N", 0.3333, 0.1667, 0.0702], ["N", 0.5, 0.5, 0.0702], ["N", 0.6667, 0.8333, 0.0702], ["N", 0.5, 0.0, 0.0702], ["N", 0.6667, 0.3333, 0.0702], ["N", 0.8333, 0.6667, 0.0702], ["N", 0.8333, 0.1667, 0.0702], ["Ga", 0.0, 0.5, 0.1127], ["Ga", 0.1667, 0.8333, 0.1127], ["Ga", 0.0, 0.0, 0.1127], ["Ga", 0.1667, 0.3333, 0.1127], ["Ga", 0.3333, 0.6667, 0.1127], ["Ga", 0.3333, 0.1667, 0.1127], ["Ga", 0.5, 0.5, 0.1127], ["Ga", 0.6667, 0.8333, 0.1127], ["Ga", 0.5, 0.0, 0.1127], ["Ga", 0.6667, 0.3333, 0.1127], ["Ga", 0.8333, 0.6667, 0.1127], ["Ga", 0.8333, 0.1667, 0.1127], ["N", 0.1667, 0.6667, 0.1266], ["N", 0.3333, 1.0, 0.1266], ["N", 0.1667, 0.1667, 0.1266], ["N", 0.3333, 0.5, 0.1266], ["N", 0.5, 0.8333, 0.1266], ["N", 0.5, 0.3333, 0.1266], ["N", 0.6667, 0.6667, 0.1266], ["N", 0.8333, 1.0, 0.1266], ["N", 0.6667, 0.1667, 0.1266], ["N", 0.8333, 0.5, 0.1266], ["N", 0.0, 0.8333, 0.1266], ["N", 1.0, 0.3333, 0.1266], ["Ga", 0.1667, 0.6667, 0.1691], ["Ga", 0.3333, 1.0, 0.1691], ["Ga", 0.1667, 0.1667, 0.1691], ["Ga", 0.3333, 0.5, 0.1691], ["Ga", 0.5, 0.8333, 0.1691], ["Ga", 0.5, 0.3333, 0.1691], ["Ga", 0.6667, 0.6667, 0.1691], ["Ga", 0.8333, 1.0, 0.1691], ["Ga", 0.6667, 0.1667, 0.1691], ["Ga", 0.8333, 0.5, 0.1691], ["Ga", 0.0, 0.8333, 0.1691], ["Ga", 1.0, 0.3333, 0.1691], ["N", 0.0, 0.5, 0.183], ["N", 0.1667, 0.8333, 0.183], ["N", 0.0, 0.0, 0.183], ["N", 0.1667, 0.3333, 0.183], ["N", 0.3333, 0.6667, 0.183], ["N", 0.3333, 0.1667, 0.183], ["N", 0.5, 0.5, 0.183], ["N", 0.6667, 0.8333, 0.183], ["N", 0.5, 0.0, 0.183], ["N", 0.6667, 0.3333, 0.183], ["N", 0.8333, 0.6667, 0.183], ["N", 0.8333, 0.1667, 0.183], ["Ga", 0.0, 0.5, 0.2254], ["Ga", 0.1667, 0.8333, 0.2254], ["Ga", 0.0, 0.0, 0.2254], ["Ga", 0.1667, 0.3333, 0.2254], ["Ga", 0.3333, 0.6667, 0.2254], ["Ga", 0.3333, 0.1667, 0.2254], ["Ga", 0.5, 0.5, 0.2254], ["Ga", 0.6667, 0.8333, 0.2254], ["Ga", 0.5, 0.0, 0.2254], ["Ga", 0.6667, 0.3333, 0.2254], ["Ga", 0.8333, 0.6667, 0.2254], ["Ga", 0.8333, 0.1667, 0.2254], ["N", 0.1667, 0.6667, 0.2393], ["N", 0.3333, 1.0, 0.2393], ["N", 0.1667, 0.1667, 0.2393], ["N", 0.3333, 0.5, 0.2393], ["N", 0.5, 0.8333, 0.2393], ["N", 0.5, 0.3333, 0.2393], ["N", 0.6667, 0.6667, 0.2393], ["N", 0.8333, 1.0, 0.2393], ["N", 0.6667, 0.1667, 0.2393], ["N", 0.8333, 0.5, 0.2393], ["N", 0.0, 0.8333, 0.2393], ["N", 1.0, 0.3333, 0.2393], ["H", 0.3333, 1.0, 0.2614], ["H", 0.1667, 0.1667, 0.2614], ["H", 0.3333, 0.5, 0.2614], ["H", 0.5, 0.8333, 0.2614], ["H", 0.6667, 0.6667, 0.2614], ["H", 0.6667, 0.1667, 0.2614], ["H", 0.8333, 0.5, 0.2614], ["H", 0.0, 0.8333, 0.2614], ["H", 1.0, 0.3333, 0.2614], ["O", 0.1497, 0.3148, 0.9597], ["O", 0.3505, 0.2346, 0.8357], ["O", 0.9103, 0.1712, 0.8147], ["Pr", 0.4592, 0.537, 0.8022], ["Zr", 0.9054, 0.2898, 0.7794], ["Zr", 0.8605, 0.3359, 0.6787], ["O", 0.5903, 0.6508, 0.7188], ["O", 0.4581, 0.0482, 0.7693], ["Pr", 0.7338, 0.9364, 0.7968], ["Pr", 0.3105, 0.8066, 0.7942], ["Zr", 0.2083, 0.4928, 0.6721], ["O", 0.8462, 0.5919, 0.7623], ["O", 0.1381, 0.1062, 0.9117], ["O", 0.8853, 0.4824, 0.7048], ["O", 0.385, 0.2261, 0.6459], ["O", 0.1223, 0.7226, 0.8294], ["O", 0.5141, 0.3568, 0.7773], ["O", 0.3204, 0.6713, 0.6489], ["O", 0.2229, 0.378, 0.8184], ["Zr", 0.4605, 0.7045, 0.7322], ["Pr", 0.7268, 0.7722, 0.8689], ["O", 0.9288, 0.9325, 0.7813], ["O", 0.8239, 0.67, 0.6488], ["Pr", 0.2398, 0.06, 0.8721], ["Pr", 0.0182, 0.8694, 0.9336], ["Pr", 0.1888, 0.1794, 0.6767], ["O", 0.7369, 0.3022, 0.7606], ["O", 0.6691, 0.8729, 0.9608], ["O", 0.7195, 0.3485, 0.8968], ["O", 0.4825, 0.9841, 0.9588], ["O", 0.8165, 0.8744, 0.9112], ["O", 0.5136, 0.7656, 0.7734], ["Zr", 0.4675, 0.875, 0.8618], ["Zr", 0.7805, 0.5118, 0.9278], ["Pr", 0.2782, 0.5167, 0.8632], ["O", 0.1945, 0.3464, 0.6441], ["O", 0.883, 0.6727, 0.8585], ["O", 0.7421, 0.1343, 0.6981], ["Zr", 0.4975, 0.1684, 0.6708], ["Pr", 0.0298, 0.3809, 0.9257], ["O", 0.9809, 0.5823, 0.9184], ["O", 0.8431, 0.1973, 0.9598], ["O", 0.3378, 0.159, 0.9591], ["O", 0.9905, 0.9936, 0.6472], ["O", 0.0252, 0.4477, 0.8716], ["Zr", 0.809, 0.015, 0.6753], ["O", 0.2644, 0.7107, 0.8795], ["O", 0.2583, 0.4247, 0.9083], ["O", 0.448, 0.0038, 0.8916], ["Zr", 0.0526, 0.6555, 0.871], ["O", 0.3406, 0.6561, 0.9582], ["O", 0.5121, 0.5591, 0.8519], ["O", 0.0597, 0.2336, 0.7671], ["O", 0.2545, 0.622, 0.7111], ["Zr", 0.282, 0.2783, 0.9332], ["O", 0.1328, 0.8335, 0.6482], ["Pr", 0.8227, 0.2434, 0.8574], ["O", 0.4777, 0.001, 0.6499], ["O", 0.3897, 0.9858, 0.8287], ["O", 0.3234, 0.4279, 0.6947], ["Zr", 0.6083, 0.1086, 0.7388], ["Zr", 0.7222, 0.4342, 0.7918], ["O", 0.8167, 0.6668, 0.9582], ["O", 0.523, 0.7688, 0.8915], ["Pr", 0.537, 0.172, 0.9305], ["O", 0.6705, 0.5772, 0.9037], ["O", 0.4035, 0.722, 0.8289], ["O", 0.8829, 0.4102, 0.8092], ["Zr", 0.1668, 0.3702, 0.7352], ["Zr", 0.8282, 0.0286, 0.9374], ["O", 0.1321, 0.8422, 0.894], ["O", 0.617, 0.2817, 0.8247], ["O", 0.8676, 0.1737, 0.6476], ["O", 0.0419, 0.3298, 0.697], ["Pr", 0.5483, 0.6617, 0.9351], ["O", 0.9372, 0.9602, 0.6992], ["O", 0.2273, 0.1034, 0.7859], ["O", 0.7547, 0.0853, 0.7619], ["O", 0.6698, 0.9644, 0.8464], ["O", 0.6916, 0.3134, 0.6503], ["O", 0.7045, 0.5996, 0.8089], ["O", 0.6805, 0.8682, 0.6501], ["Pr", 0.4965, 0.4124, 0.7275], ["O", 0.9703, 0.0159, 0.962], ["O", 0.2219, 0.2159, 0.7268], ["O", 0.0192, 0.4756, 0.6502], ["Pr", 0.3092, 0.8056, 0.9287], ["O", 0.3069, 0.0497, 0.691], ["Zr", 0.4234, 0.1586, 0.8041], ["Pr", 0.2927, 0.8318, 0.685], ["Pr", 0.5731, 0.398, 0.8653], ["O", 0.1229, 0.7865, 0.765], ["O", 0.8741, 0.1711, 0.9026], ["Pr", 0.9603, 0.7691, 0.8097], ["O", 0.356, 0.4994, 0.753], ["O", 0.4929, 0.9014, 0.7192], ["O", 0.0465, 0.0107, 0.838], ["O", 0.5688, 0.2419, 0.711], ["O", 0.4617, 0.4538, 0.9586], ["O", 0.6965, 0.3654, 0.9595], ["O", 0.1624, 0.8233, 0.9612], ["Pr", 0.0925, 0.9838, 0.7447], ["Zr", 0.1128, 0.1705, 0.8095], ["O", 0.0492, 0.4622, 0.7541], ["Zr", 0.9686, 0.8163, 0.6717], ["Zr", 0.9979, 0.6088, 0.7384], ["O", 0.0537, 0.7747, 0.7073], ["O", 0.4161, 0.2633, 0.9014]]}, "structure_after_r2scan": {"lattice_angstrom": [[9.567, 5.524, 0.0], [-9.567, 5.524, 0.0], [0.0, 0.0, 46.085]], "sites_fractional": [["Ga", 0.0065, 0.5006, 0.6111], ["Ga", 0.1648, 0.8352, 0.6089], ["Ga", 0.0015, 0.0008, 0.6078], ["Ga", 0.1685, 0.3341, 0.6062], ["Ga", 0.3356, 0.6723, 0.61], ["Ga", 0.3404, 0.1739, 0.608], ["Ga", 0.5021, 0.5016, 0.6021], ["Ga", 0.6708, 0.8399, 0.6115], ["Ga", 0.5003, 0.0002, 0.6106], ["Ga", 0.6766, 0.3346, 0.611], ["Ga", 0.8352, 0.6673, 0.6102], ["Ga", 0.8398, 0.1684, 0.6085], ["N", 0.1681, 0.6689, 0.5955], ["N", 0.3349, 0.0028, 0.5955], ["N", 0.1712, 0.1675, 0.5942], ["N", 0.3373, 0.5061, 0.5942], ["N", 0.5032, 0.8361, 0.5962], ["N", 0.5113, 0.3387, 0.5945], ["N", 0.6691, 0.6715, 0.5961], ["N", 0.8351, 0.0006, 0.5944], ["N", 0.6688, 0.1656, 0.5959], ["N", 0.839, 0.5017, 0.5966], ["N", 0.9985, 0.8328, 0.5942], ["N", 0.0028, 0.336, 0.594], ["Ga", 0.1661, 0.6665, 0.5531], ["Ga", 0.3335, 0.9997, 0.553], ["Ga", 0.1669, 0.166, 0.5521], ["Ga", 0.3327, 0.5015, 0.5516], ["Ga", 0.5007, 0.8341, 0.5534], ["Ga", 0.502, 0.3326, 0.5518], ["Ga", 0.6693, 0.6699, 0.5525], ["Ga", 0.8333, 0.0002, 0.5526], ["Ga", 0.6667, 0.1661, 0.5533], ["Ga", 0.8345, 0.5001, 0.5536], ["Ga", 1.0, 0.8332, 0.5525], ["Ga", 0.9995, 0.3339, 0.5523], ["N", 0.0, 0.5, 0.5386], ["N", 0.1667, 0.8333, 0.5386], ["N", 0.0, 0.0, 0.5386], ["N", 0.1667, 0.3333, 0.5386], ["N", 0.3333, 0.6667, 0.5386], ["N", 0.3333, 0.1667, 0.5386], ["N", 0.5, 0.5, 0.5386], ["N", 0.6667, 0.8333, 0.5386], ["N", 0.5, 0.0, 0.5386], ["N", 0.6667, 0.3333, 0.5386], ["N", 0.8333, 0.6667, 0.5386], ["N", 0.8333, 0.1667, 0.5386], ["Ga", 0.0, 0.5, 0.4961], ["Ga", 0.1667, 0.8333, 0.4961], ["Ga", 0.0, 0.0, 0.4961], ["Ga", 0.1667, 0.3333, 0.4961], ["Ga", 0.3333, 0.6667, 0.4961], ["Ga", 0.3333, 0.1667, 0.4961], ["Ga", 0.5, 0.5, 0.4961], ["Ga", 0.6667, 0.8333, 0.4961], ["Ga", 0.5, 0.0, 0.4961], ["Ga", 0.6667, 0.3333, 0.4961], ["Ga", 0.8333, 0.6667, 0.4961], ["Ga", 0.8333, 0.1667, 0.4961], ["N", 0.1667, 0.6667, 0.4822], ["N", 0.3333, 1.0, 0.4822], ["N", 0.1667, 0.1667, 0.4822], ["N", 0.3333, 0.5, 0.4822], ["N", 0.5, 0.8333, 0.4822], ["N", 0.5, 0.3333, 0.4822], ["N", 0.6667, 0.6667, 0.4822], ["N", 0.8333, 1.0, 0.4822], ["N", 0.6667, 0.1667, 0.4822], ["N", 0.8333, 0.5, 0.4822], ["N", 0.0, 0.8333, 0.4822], ["N", 1.0, 0.3333, 0.4822], ["Ga", 0.1667, 0.6667, 0.4398], ["Ga", 0.3333, 1.0, 0.4398], ["Ga", 0.1667, 0.1667, 0.4398], ["Ga", 0.3333, 0.5, 0.4398], ["Ga", 0.5, 0.8333, 0.4398], ["Ga", 0.5, 0.3333, 0.4398], ["Ga", 0.6667, 0.6667, 0.4398], ["Ga", 0.8333, 1.0, 0.4398], ["Ga", 0.6667, 0.1667, 0.4398], ["Ga", 0.8333, 0.5, 0.4398], ["Ga", 0.0, 0.8333, 0.4398], ["Ga", 1.0, 0.3333, 0.4398], ["N", 0.0, 0.5, 0.4259], ["N", 0.1667, 0.8333, 0.4259], ["N", 0.0, 0.0, 0.4259], ["N", 0.1667, 0.3333, 0.4259], ["N", 0.3333, 0.6667, 0.4259], ["N", 0.3333, 0.1667, 0.4259], ["N", 0.5, 0.5, 0.4259], ["N", 0.6667, 0.8333, 0.4259], ["N", 0.5, 0.0, 0.4259], ["N", 0.6667, 0.3333, 0.4259], ["N", 0.8333, 0.6667, 0.4259], ["N", 0.8333, 0.1667, 0.4259], ["Ga", 0.0, 0.5, 0.3834], ["Ga", 0.1667, 0.8333, 0.3834], ["Ga", 0.0, 0.0, 0.3834], ["Ga", 0.1667, 0.3333, 0.3834], ["Ga", 0.3333, 0.6667, 0.3834], ["Ga", 0.3333, 0.1667, 0.3834], ["Ga", 0.5, 0.5, 0.3834], ["Ga", 0.6667, 0.8333, 0.3834], ["Ga", 0.5, 0.0, 0.3834], ["Ga", 0.6667, 0.3333, 0.3834], ["Ga", 0.8333, 0.6667, 0.3834], ["Ga", 0.8333, 0.1667, 0.3834], ["N", 0.1667, 0.6667, 0.3695], ["N", 0.3333, 1.0, 0.3695], ["N", 0.1667, 0.1667, 0.3695], ["N", 0.3333, 0.5, 0.3695], ["N", 0.5, 0.8333, 0.3695], ["N", 0.5, 0.3333, 0.3695], ["N", 0.6667, 0.6667, 0.3695], ["N", 0.8333, 1.0, 0.3695], ["N", 0.6667, 0.1667, 0.3695], ["N", 0.8333, 0.5, 0.3695], ["N", 0.0, 0.8333, 0.3695], ["N", 1.0, 0.3333, 0.3695], ["H", 0.3333, 1.0, 0.3474], ["H", 0.1667, 0.1667, 0.3474], ["H", 0.3333, 0.5, 0.3474], ["H", 0.5, 0.8333, 0.3474], ["H", 0.6667, 0.6667, 0.3474], ["H", 0.6667, 0.1667, 0.3474], ["H", 0.8333, 0.5, 0.3474], ["H", 0.0, 0.8333, 0.3474], ["H", 1.0, 0.3333, 0.3474], ["Ga", 0.9995, 0.501, 0.008], ["Ga", 0.1647, 0.8323, 1.0], ["Ga", 0.9953, 0.0011, 0.0011], ["Ga", 0.1634, 0.3285, 0.999], ["Ga", 0.3349, 0.6612, 0.9979], ["Ga", 0.3322, 0.161, 0.9993], ["Ga", 0.4885, 0.4857, 0.9977], ["Ga", 0.6648, 0.8382, 0.0006], ["Ga", 0.493, 0.9916, 0.9984], ["Ga", 0.6655, 0.3321, 0.9994], ["Ga", 0.8266, 0.6654, 0.9982], ["Ga", 0.8298, 0.1677, 0.9989], ["N", 0.1693, 0.6661, 0.0138], ["N", 0.3304, 0.996, 0.0143], ["N", 0.1662, 0.1642, 0.0139], ["N", 0.3285, 0.4941, 0.0136], ["N", 0.4953, 0.8292, 0.0142], ["N", 0.4994, 0.3292, 0.0138], ["N", 0.6582, 0.6626, 0.0119], ["N", 0.8306, 0.0034, 0.0149], ["N", 0.6616, 0.1634, 0.0128], ["N", 0.8312, 0.501, 0.0139], ["N", 0.9944, 0.8306, 0.0132], ["N", 0.9979, 0.3322, 0.014], ["Ga", 0.17, 0.669, 0.0567], ["Ga", 0.3338, 0.0003, 0.056], ["Ga", 0.1673, 0.1665, 0.0559], ["Ga", 0.3331, 0.4995, 0.0556], ["Ga", 0.4993, 0.8331, 0.056], ["Ga", 0.4995, 0.3329, 0.0558], ["Ga", 0.6645, 0.6657, 0.0551], ["Ga", 0.8327, 0.0004, 0.0566], ["Ga", 0.6654, 0.1656, 0.0554], ["Ga", 0.8308, 0.5003, 0.0569], ["Ga", 0.9991, 0.833, 0.0557], ["Ga", 0.0, 0.3309, 0.0569], ["N", 0.0, 0.5, 0.0702], ["N", 0.1667, 0.8333, 0.0702], ["N", 0.0, 0.0, 0.0702], ["N", 0.1667, 0.3333, 0.0702], ["N", 0.3333, 0.6667, 0.0702], ["N", 0.3333, 0.1667, 0.0702], ["N", 0.5, 0.5, 0.0702], ["N", 0.6667, 0.8333, 0.0702], ["N", 0.5, 0.0, 0.0702], ["N", 0.6667, 0.3333, 0.0702], ["N", 0.8333, 0.6667, 0.0702], ["N", 0.8333, 0.1667, 0.0702], ["Ga", 0.0, 0.5, 0.1127], ["Ga", 0.1667, 0.8333, 0.1127], ["Ga", 0.0, 0.0, 0.1127], ["Ga", 0.1667, 0.3333, 0.1127], ["Ga", 0.3333, 0.6667, 0.1127], ["Ga", 0.3333, 0.1667, 0.1127], ["Ga", 0.5, 0.5, 0.1127], ["Ga", 0.6667, 0.8333, 0.1127], ["Ga", 0.5, 0.0, 0.1127], ["Ga", 0.6667, 0.3333, 0.1127], ["Ga", 0.8333, 0.6667, 0.1127], ["Ga", 0.8333, 0.1667, 0.1127], ["N", 0.1667, 0.6667, 0.1266], ["N", 0.3333, 1.0, 0.1266], ["N", 0.1667, 0.1667, 0.1266], ["N", 0.3333, 0.5, 0.1266], ["N", 0.5, 0.8333, 0.1266], ["N", 0.5, 0.3333, 0.1266], ["N", 0.6667, 0.6667, 0.1266], ["N", 0.8333, 1.0, 0.1266], ["N", 0.6667, 0.1667, 0.1266], ["N", 0.8333, 0.5, 0.1266], ["N", 0.0, 0.8333, 0.1266], ["N", 1.0, 0.3333, 0.1266], ["Ga", 0.1667, 0.6667, 0.1691], ["Ga", 0.3333, 1.0, 0.1691], ["Ga", 0.1667, 0.1667, 0.1691], ["Ga", 0.3333, 0.5, 0.1691], ["Ga", 0.5, 0.8333, 0.1691], ["Ga", 0.5, 0.3333, 0.1691], ["Ga", 0.6667, 0.6667, 0.1691], ["Ga", 0.8333, 1.0, 0.1691], ["Ga", 0.6667, 0.1667, 0.1691], ["Ga", 0.8333, 0.5, 0.1691], ["Ga", 0.0, 0.8333, 0.1691], ["Ga", 1.0, 0.3333, 0.1691], ["N", 0.0, 0.5, 0.183], ["N", 0.1667, 0.8333, 0.183], ["N", 0.0, 0.0, 0.183], ["N", 0.1667, 0.3333, 0.183], ["N", 0.3333, 0.6667, 0.183], ["N", 0.3333, 0.1667, 0.183], ["N", 0.5, 0.5, 0.183], ["N", 0.6667, 0.8333, 0.183], ["N", 0.5, 0.0, 0.183], ["N", 0.6667, 0.3333, 0.183], ["N", 0.8333, 0.6667, 0.183], ["N", 0.8333, 0.1667, 0.183], ["Ga", 0.0, 0.5, 0.2254], ["Ga", 0.1667, 0.8333, 0.2254], ["Ga", 0.0, 0.0, 0.2254], ["Ga", 0.1667, 0.3333, 0.2254], ["Ga", 0.3333, 0.6667, 0.2254], ["Ga", 0.3333, 0.1667, 0.2254], ["Ga", 0.5, 0.5, 0.2254], ["Ga", 0.6667, 0.8333, 0.2254], ["Ga", 0.5, 0.0, 0.2254], ["Ga", 0.6667, 0.3333, 0.2254], ["Ga", 0.8333, 0.6667, 0.2254], ["Ga", 0.8333, 0.1667, 0.2254], ["N", 0.1667, 0.6667, 0.2393], ["N", 0.3333, 1.0, 0.2393], ["N", 0.1667, 0.1667, 0.2393], ["N", 0.3333, 0.5, 0.2393], ["N", 0.5, 0.8333, 0.2393], ["N", 0.5, 0.3333, 0.2393], ["N", 0.6667, 0.6667, 0.2393], ["N", 0.8333, 1.0, 0.2393], ["N", 0.6667, 0.1667, 0.2393], ["N", 0.8333, 0.5, 0.2393], ["N", 0.0, 0.8333, 0.2393], ["N", 1.0, 0.3333, 0.2393], ["H", 0.3333, 1.0, 0.2614], ["H", 0.1667, 0.1667, 0.2614], ["H", 0.3333, 0.5, 0.2614], ["H", 0.5, 0.8333, 0.2614], ["H", 0.6667, 0.6667, 0.2614], ["H", 0.6667, 0.1667, 0.2614], ["H", 0.8333, 0.5, 0.2614], ["H", 0.0, 0.8333, 0.2614], ["H", 1.0, 0.3333, 0.2614], ["O", 0.1438, 0.3065, 0.9598], ["O", 0.3505, 0.2191, 0.8376], ["O", 0.9066, 0.162, 0.8151], ["Pr", 0.4607, 0.5412, 0.8027], ["Zr", 0.903, 0.2841, 0.7803], ["Zr", 0.8589, 0.3341, 0.6792], ["O", 0.59, 0.645, 0.7216], ["O", 0.4605, 0.0441, 0.7702], ["Pr", 0.7402, 0.9294, 0.7959], ["Pr", 0.3185, 0.8093, 0.7949], ["Zr", 0.2069, 0.4914, 0.6729], ["O", 0.8658, 0.5944, 0.7657], ["O", 0.1275, 0.0867, 0.9127], ["O", 0.8899, 0.4785, 0.7064], ["O", 0.3834, 0.2261, 0.6467], ["O", 0.1287, 0.7233, 0.8299], ["O", 0.5185, 0.3622, 0.7796], ["O", 0.3206, 0.6718, 0.6498], ["O", 0.2229, 0.3636, 0.8188], ["Zr", 0.4592, 0.7005, 0.7329], ["Pr", 0.7167, 0.7502, 0.8674], ["O", 0.9442, 0.9388, 0.7811], ["O", 0.8299, 0.6739, 0.6497], ["Pr", 0.2316, 0.0433, 0.8727], ["Pr", 0.0039, 0.8477, 0.9319], ["Pr", 0.1908, 0.1821, 0.678], ["O", 0.7326, 0.3001, 0.7627], ["O", 0.6706, 0.8689, 0.961], ["O", 0.7115, 0.3305, 0.8971], ["O", 0.4742, 0.9737, 0.9591], ["O", 0.803, 0.8545, 0.9115], ["O", 0.5121, 0.764, 0.7742], ["Zr", 0.463, 0.8567, 0.8624], ["Zr", 0.7728, 0.495, 0.9274], ["Pr", 0.269, 0.5005, 0.8624], ["O", 0.1994, 0.3488, 0.6446], ["O", 0.8827, 0.6649, 0.8585], ["O", 0.7454, 0.133, 0.6986], ["Zr", 0.4941, 0.1663, 0.6717], ["Pr", 0.0207, 0.3677, 0.9237], ["O", 0.9746, 0.5653, 0.9196], ["O", 0.8422, 0.1866, 0.9593], ["O", 0.3396, 0.1573, 0.9598], ["O", 0.0004, 0.9996, 0.6477], ["O", 0.0174, 0.4345, 0.8712], ["Zr", 0.8172, 0.0181, 0.676], ["O", 0.2587, 0.6943, 0.88], ["O", 0.2422, 0.4023, 0.9071], ["O", 0.4419, 0.9845, 0.8927], ["Zr", 0.0511, 0.6446, 0.8699], ["O", 0.3445, 0.6527, 0.9584], ["O", 0.5034, 0.5436, 0.8526], ["O", 0.0585, 0.2299, 0.7675], ["O", 0.2492, 0.6206, 0.7116], ["Zr", 0.272, 0.2654, 0.9329], ["O", 0.1391, 0.8333, 0.6483], ["Pr", 0.8145, 0.2344, 0.8567], ["O", 0.4771, 0.9998, 0.6507], ["O", 0.3985, 0.9827, 0.8297], ["O", 0.3221, 0.4285, 0.6958], ["Zr", 0.6078, 0.1061, 0.7396], ["Zr", 0.7268, 0.4377, 0.7931], ["O", 0.8097, 0.6528, 0.9582], ["O", 0.515, 0.7525, 0.892], ["Pr", 0.5274, 0.159, 0.9301], ["O", 0.6632, 0.5616, 0.9038], ["O", 0.3942, 0.7032, 0.8293], ["O", 0.8828, 0.404, 0.8107], ["Zr", 0.1647, 0.3669, 0.7361], ["Zr", 0.8305, 0.0191, 0.9362], ["O", 0.1282, 0.8255, 0.8944], ["O", 0.6223, 0.2839, 0.8263], ["O", 0.8692, 0.1744, 0.6479], ["O", 0.0413, 0.3241, 0.6972], ["Pr", 0.5546, 0.6608, 0.9347], ["O", 0.9522, 0.9685, 0.6997], ["O", 0.2356, 0.1014, 0.7861], ["O", 0.7533, 0.0833, 0.7623], ["O", 0.6645, 0.9378, 0.8454], ["O", 0.6896, 0.3127, 0.6511], ["O", 0.7099, 0.6171, 0.8088], ["O", 0.6883, 0.8692, 0.651], ["Pr", 0.4867, 0.4029, 0.7297], ["O", 0.9681, 0.0002, 0.9618], ["O", 0.2327, 0.2191, 0.7282], ["O", 0.0191, 0.4755, 0.6508], ["Pr", 0.3021, 0.7939, 0.9285], ["O", 0.3042, 0.048, 0.692], ["Zr", 0.4284, 0.1561, 0.8055], ["Pr", 0.2965, 0.8303, 0.6852], ["Pr", 0.5589, 0.3792, 0.8665], ["O", 0.1366, 0.7887, 0.7643], ["O", 0.866, 0.1568, 0.9017], ["Pr", 0.9654, 0.7693, 0.8096], ["O", 0.3512, 0.4986, 0.7542], ["O", 0.4907, 0.8985, 0.7196], ["O", 0.0464, 0.9976, 0.8378], ["O", 0.5673, 0.2406, 0.7116], ["O", 0.4569, 0.4491, 0.9585], ["O", 0.6889, 0.351, 0.9595], ["O", 0.1539, 0.8143, 0.961], ["Pr", 0.1068, 0.9813, 0.7443], ["Zr", 0.1106, 0.1586, 0.8088], ["O", 0.05, 0.458, 0.7555], ["Zr", 0.9788, 0.8204, 0.6721], ["Zr", 0.0099, 0.6091, 0.7391], ["O", 0.061, 0.774, 0.7072], ["O", 0.4042, 0.2434, 0.9019]]}, "definitions": "The barrier for holes is the channel's valence edge less the insulator's, and that for electrons is the insulator's conduction edge less the channel's. By our own rule, the glass's valence edge passes over one filled level for every 20 anions, which in oxides usually puts it 0.2 to 0.7 eV under the highest, and with nitrogen can put it further. Its conduction edge passes over up to as many empty levels that are spread over fewer than ten atoms.", "run_times": ["r²SCAN and HSE06 on the channel's crystal in our DFT code (4 atoms): 11 s on 16 vCPUs (Intel Xeon).", "melt, quench and vibrations of the glass with PET-MAD, 6 runs (99 atoms): 1,091 to 2,233 s each on 4 vCPUs (AMD EPYC, Intel Xeon).", "r²SCAN relaxation of the glass in our DFT code, 6 runs (99 atoms): 152 to 2,165 s each on 16 vCPUs (AMD EPYC, Intel Xeon).", "levels of the glass in our DFT code, once with HSE06 and twice with dielectric-dependent PBE0, 6 runs (99 atoms): 219 to 411 s each on 16 vCPUs (AMD EPYC, Intel Xeon).", "melt and quench of the insulator on the channel with PET-MAD, 10 runs (276 atoms): 781 to 1,688 s each on 16 vCPUs (AMD EPYC, Intel Xeon).", "r²SCAN relaxation of the stack in our DFT code, 10 runs (366 atoms): 425 to 1,425 s each on 16 vCPUs (Intel Xeon)."]}